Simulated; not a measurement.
{"formula": "Cu2CoF9", "space_group": "C2/m", "property": "phonon spectrum", "method": {"name": "harmonic phonons by finite displacements in r²SCAN+U", "program": "Our DFT code for the forces and phonopy 4.13 for the interpolation, with our own scripts for the force constants and sums", "known_error": "In our tests of r²SCAN, 11 of 136 crystals with a measured structure had an imaginary mode, and in 7 crystals whose lowest mode was at 20i to 73i cm⁻¹, VASP's lay within 9 cm⁻¹ of it."}, "notes": ["The force constants are from frozen waves at 6 distinct wavevectors, on a superlattice that is at least 10 Å across.", "The LO–TO splitting is from Born charges and ε∞ found by perturbation theory in our DFT code with PBEsol+U, on the crystal as relaxed in PBEsol+U, with a U of 3.32 eV on Co and 7 eV on Cu, so the longitudinal modes and the highest frequency are less sure than the rest.", "The optical frequencies at Γ are without the shift of the longitudinal modes.", "The zone's boundary is listed only where a wave doubles the cell.", "The dispersion's lines are in the reciprocal axes of the conventional cell, and run from Γ up to the wave that doubles the primitive cell. A point with * is interpolated, which is least sure for the lowest branches, and can make a real mode imaginary. At ζ = 0 the longitudinal modes have their shift for that direction.", "A negative frequency is an imaginary one.", "Wavevectors q are in the reciprocal axes of the conventional cell.", "The remaining notes are on the crystal's structure and ground state.", "r²SCAN+U can choose the wrong magnetic order, or give one to a crystal that really has none.", "With a U, an order of the d orbitals can distort a crystal far more than it really does."], "caution": "Some of these results are doubtful; see the notes after them.", "values": {"has_imaginary_modes": true, "most_imaginary_frequency_cm-1": -220, "most_imaginary_at": "q = (1, 0, 0)", "highest_frequency_cm-1": 646, "optical_frequencies_at_gamma_cm-1": [-136, 34, 47, 59, 69, 72, 106, 174, 177, 178, 228, 234, 235, 237, 238, 241, 245, 253, 257, 303, 307, 308, 320, 325, 326, 506, 512, 524, 551, 562, 564, 613, 629], "highest_longitudinal_frequency_at_gamma_cm-1": 638, "frequencies_at_zone_boundary_cm-1": {"q = (1, 0, 0)": [-220, -81, 107, 116, 119, 128, 132, 151, 162, 171, 172, 173, 176, 189, 190, 209, 211, 212, 213, 240, 246, 247, 254, 277, 323, 334, 359, 364, 519, 524, 531, 550, 553, 580, 619, 624], "q = (1, 0, 1/2)": [-211, 56, 82, 86, 94, 113, 115, 120, 149, 168, 178, 181, 195, 197, 199, 208, 215, 225, 228, 235, 237, 242, 258, 314, 319, 327, 328, 376, 524, 531, 537, 543, 547, 560, 610, 628], "q = (0, 0, 1/2)": [-185, -86, -83, -81, 106, 106, 109, 146, 150, 152, 154, 157, 190, 191, 195, 199, 245, 247, 251, 251, 256, 264, 267, 283, 286, 353, 354, 357, 485, 533, 537, 550, 552, 607, 638, 646], "q = (1/2, 1/2, 0)": [-84, 68, 106, 113, 115, 125, 134, 156, 164, 170, 174, 178, 190, 191, 199, 205, 215, 219, 239, 245, 255, 256, 262, 270, 334, 334, 359, 363, 497, 522, 538, 545, 551, 572, 623, 628], "q = (1/2, 1/2, 1/2)": [42, 68, 88, 93, 108, 112, 120, 126, 173, 177, 179, 192, 196, 203, 214, 218, 220, 220, 234, 240, 241, 248, 298, 312, 321, 331, 346, 379, 515, 519, 526, 545, 555, 558, 617, 624]}, "dispersion_cm-1": {"(ζ, 0, 0)": {"ζ = 0": [-136, 0, 0, 0, 34, 47, 59, 69, 72, 106, 175, 177, 178, 229, 234, 235, 238, 241, 242, 252, 253, 257, 305, 307, 308, 320, 325, 326, 506, 512, 523, 554, 564, 612, 629, 632], "ζ = 1/2*": [-183, -59, 68, 76, 76, 78, 117, 120, 121, 134, 167, 178, 187, 207, 214, 226, 228, 233, 240, 241, 242, 263, 268, 272, 285, 348, 350, 367, 497, 527, 528, 550, 558, 608, 612, 633], "ζ = 1": [-220, -81, 107, 116, 119, 128, 132, 151, 162, 171, 172, 173, 176, 189, 190, 209, 211, 212, 213, 240, 246, 247, 254, 277, 323, 334, 359, 364, 519, 524, 531, 550, 553, 580, 619, 624]}, "(0, ζ, 0)": {"ζ = 0": [-136, 0, 0, 0, 35, 47, 59, 69, 72, 106, 174, 177, 178, 228, 234, 235, 237, 238, 245, 253, 254, 257, 303, 308, 308, 320, 325, 326, 506, 512, 524, 551, 562, 613, 629, 638], "ζ = 1/2*": [-26, -22, 60, 94, 130, 131, 137, 153, 159, 166, 174, 177, 178, 200, 202, 214, 215, 226, 227, 247, 249, 265, 284, 306, 313, 316, 353, 358, 498, 513, 533, 550, 565, 592, 610, 620], "ζ = 1": [-220, -81, 107, 116, 119, 128, 132, 151, 162, 171, 172, 173, 176, 189, 190, 209, 211, 212, 213, 240, 246, 247, 254, 277, 323, 334, 359, 364, 519, 524, 531, 550, 553, 580, 619, 624]}, "(0, 0, ζ)": {"ζ = 0": [-136, 0, 0, 0, 34, 47, 59, 69, 72, 106, 175, 177, 178, 234, 235, 236, 237, 238, 241, 253, 254, 257, 303, 307, 308, 320, 326, 326, 506, 512, 523, 560, 564, 609, 629, 636], "ζ = 1/4*": [-164, -66, -65, -59, 62, 75, 83, 106, 114, 140, 170, 179, 183, 204, 216, 224, 238, 243, 250, 259, 259, 264, 274, 275, 305, 339, 345, 346, 493, 526, 527, 556, 559, 609, 636, 639], "ζ = 1/2": [-185, -86, -83, -81, 106, 106, 109, 146, 150, 152, 154, 157, 190, 191, 195, 199, 245, 247, 251, 251, 256, 264, 267, 283, 286, 353, 354, 357, 485, 533, 537, 550, 552, 607, 638, 646]}}, "density_of_states": {"bin_width_cm-1": 40, "percent_of_modes": [1, 4, 9, 8, 12, 15, 11, 5, 7, 2, 0, 0, 4, 9, 3, 6, 0], "percent_imaginary": 4.1}, "mean_frequency_cm-1": null, "zero_point_energy_meV_per_atom": null, "vibrational_entropy_J_per_K_mol_atoms": null, "isochoric_heat_capacity_J_per_K_mol_atoms": null}, "structure": {"cell": {"a": 9.177, "b": 5.326, "c": 6.467, "beta": 90.49}, "sites": [["Cu", "4i", 0.334, 0, 0.6647], ["Co", "2a", 0, 0, 0], ["F", "2d", 0, 0.5, 0.5], ["F", "4f", 0.25, 0.25, 0.5], ["F", "4i", 0.1714, 0, 0.8357], ["F", "8j", 0.08, 0.2518, 0.1676]], "relaxed_in": "r²SCAN+U (U = 2.3 eV on Co)", "starting_structure": "a calculated one, made by putting other elements into a structure from the Materials Project or the Crystallography Open Database and relaxing it with the learned potential PET-OMat"}, "ground_state": {"method": "r²SCAN+U", "program": "our DFT code", "energy_above_hull_meV_per_atom": 36, "magnetic_order": "antiferromagnetic"}, "notes_on_the_results": {"notes": ["There are imaginary modes at 5 of the 6 wavevectors that were calculated. The lowest calculated mode is 220i cm⁻¹ at the zone-boundary point q = (1, 0, 0). It has 100% of its kinetic energy on F. F moves furthest. So the crystal would distort at 0 K, unless zero-point motion prevents it. Heat can make such a structure stable, which harmonic phonons can't show.", "The sums over the modes don't count as values, since they need every mode to be real. With every imaginary mode, which is 4.1% of all, taken as a real one of the same size, the sums over the zone give a mean frequency of 280 cm⁻¹, a zero-point energy of 52.0 meV per atom, and at 298 K an entropy of 25.0 and a heat capacity of 20.9 J/(K·mol of atoms). The lowest gap in the spectrum runs from 379 to 485 cm⁻¹.", "The forces are those of its calculated antiferromagnetic order at 0 K.", "Its d or f orbitals are ordered, and how its modes split depends on which of their states the search found.", "The remaining notes are on the crystal's structure and ground state.", "The crystal's structure is within 0.1 Å of space group P-3m1.", "The crystal's relaxation began in space group P-3m1 with 12 atoms in the primitive cell, and didn't keep that symmetry.", "The crystal has moments on Cu, which has no U, and in our tests on such compounds the gap in r²SCAN+U was typically a third of HSE06's."]}, "run_times": {"this_property": ["Our DFT code, r²SCAN+U single point, 103 runs (spin-polarised): from 21 s (24 atoms, 72 k-points) to 1.8 min (48 atoms, 36 k-points) on 16 vCPUs (AMD EPYC), summing to 1.7 h.", "Our DFT code, PBEsol+U single point, 4 runs (24 atoms, spin-polarised): from 11 s (16 k-points, light settings) to 15 s (32 k-points) on 4 vCPUs (AMD EPYC), summing to 51 s.", "Our DFT code, PBEsol+U single point (24 atoms, 128 k-points, spin-polarised): 24 s on 16 vCPUs (AMD EPYC).", "Our DFT code, PBEsol+U search for the lowest filling of the orbitals, 2 runs (24 atoms, 9 k-points, spin-polarised, light settings): 7 to 57 s each on 4 vCPUs (AMD EPYC).", "Our DFT code, PBEsol+U relaxation, 2 runs (24 atoms, spin-polarised): 21 s (120 k-points, 2 steps) and 32 s (64 k-points, 7 steps) on 16 vCPUs (AMD EPYC).", "Our DFT code, PBEsol+U single point with band energies, 2 runs (24 atoms, 120 k-points, spin-polarised): 19 s (bands at 12 k-points) and 44 s (bands at 127 k-points) on 16 vCPUs (AMD EPYC).", "Our DFT code, PBEsol+U DFPT permittivity and Born charges with their ground state (24 atoms, 120 k-points, further k-points of its own for the field's response, spin-polarised): 4.0 min on 16 vCPUs (AMD EPYC).", "phonopy, phonon spectrum and thermal properties from given force constants (12 atoms): 4 s on 4 vCPUs (AMD EPYC).", "phonopy, phonon density of states from given force constants (12 atoms): 3 s on 4 vCPUs (AMD EPYC).", "phonopy, phonon dispersion from given force constants (12 atoms): 2 s on 4 vCPUs (AMD EPYC).", "Together these used 29 vCPU-hours."]}}